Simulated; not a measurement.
{"formula": "RbSnPS4", "space_group": "P2_1/m", "property": "band gap", "method": {"name": "HSE06, without phonons or spin–orbit coupling, but for the values that name the coupling", "program": "dft", "known_error": "In our tests on 150 semiconductors to which it gave 1 to 4 eV, HSE06 missed the measured gap by 0.3 eV on average, and was up to about 1 eV too narrow in ionic ones."}, "notes": ["HSE06's band edges were sought on its k-mesh, at points where the ground state's bands lie at or near their edges, and where its own levels pointed to a narrower gap. So a place that symmetry doesn't fix is usually taken from those bands, and is only rough.", "The change that spin–orbit coupling makes to the gap is from HSE06 made self-consistent with it.", "Coordinates of k are in the reciprocal axes of the conventional cell."], "values": {"band_gap_eV": 2.43, "gap_type": "indirect, but nearly direct", "valence_top_at": "near k = (0.5, 0.28, 0)", "conduction_bottom_at": "near k = (0.5, 0.4, 0)", "least_direct_gap_eV": 2.45, "least_direct_gap_at": "near k = (0.5, 0.36, −0.02)", "band_gap_with_spin_orbit_eV": 2.4, "least_direct_gap_with_spin_orbit_eV": 2.42}, "structure": {"cell": {"a": 6.234, "b": 6.602, "c": 9.364, "beta": 111.78}, "sites": [["Rb", "2e", 0.1626, 0.25, 0.4138], ["Sn", "2e", 0.2824, 0.25, 0.9953], ["P", "2e", 0.6937, 0.25, 0.7987], ["S", "2e", 0.8759, 0.25, 0.0362], ["S", "2e", 0.9223, 0.25, 0.6918], ["S", "4f", 0.5095, 0.4985, 0.2562]], "relaxed_in": "r²SCAN+rVV10", "starting_structure": "a calculated one from the Alexandria database"}, "ground_state": {"method": "r²SCAN+rVV10", "program": "dft", "energy_above_hull_meV_per_atom": 13, "band_gap_eV": 2.01, "band_gap_with_spin_orbit_eV": 1.98, "magnetic_order": "none"}, "notes_on_the_results": {"notes": ["At their nearest, the two edges' k-points lie 0.11 Å⁻¹ apart.", "The remaining notes are on the crystal's structure and ground state.", "The crystal lies 13 meV per atom above another structure of this formula, one built by analogy with a form of KSnPS₄, in space group P2_1/c."]}, "run_times": {"this_property": ["HSE06 single point with band energies, 2 runs (14 atoms): 23 s (12 k-points, bands at 3 k-points) and 25 s (24 k-points, bands at 7 k-points) on 16 vCPUs (Intel Xeon).", "HSE06+SOC single point with band energies (14 atoms, 12 k-points, bands at 3 k-points): 1.7 min on 16 vCPUs (Intel Xeon).", "Together these used 39 vCPU-minutes."]}}